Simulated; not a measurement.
{"formula": "MoSe0.233Te1.767", "space_group": "P6_3/mmc", "property": "random alloy", "of": {"alloy": "Mo(Se1-xTex)2", "x": 0.883}, "method": {"name": "r²SCAN+rVV10 on a special quasirandom cell of 90 atoms, at 0 K and without the entropy of mixing; the gap is HSE06's without spin–orbit coupling, self-consistent on one k-point, plus what a dense mesh adds in the end members, and with degenerate band edges averaged", "program": "The DFT code, and icet 4.0 for the arrangement", "known_error": "In our tests on 150 semiconductors to which it gave 1 to 4 eV, HSE06 missed the measured gap by 0.3 eV on average, and was up to about 1 eV too narrow in ionic ones; in 15 alloys, mostly of tetrahedral semiconductors, its bowing was 0.2 eV off on average."}, "notes": ["The distances are means over each shared site's 3 nearest atoms.", "The formation energy is relative to bcc Mo, trigonal Se and trigonal Te.", "Our list of phases has no other structure of this formula, so none was compared.", "Coordinates of k are in the reciprocal axes of the conventional cell."], "structure": {"cell": {"a": 3.512, "c": 14.134}, "sites": [["Mo", "2c", "1/3", "2/3", 0.25], [{"Se": 0.117, "Te": 0.883}, "4f", "1/3", "2/3", 0.6241]], "relaxed_in": "r²SCAN+rVV10", "starting_structure": "one between the relaxed MoSe2 and MoTe2, both begun in the structure of MoSe2, which is a calculated one from the Materials Project"}, "values": {"band_gap_eV": 1.23, "band_gap_with_spin_orbit_eV": 1.22, "gap_type": "indirect", "valence_top_at": "Γ", "conduction_bottom_at": "near k = (0.18, 0.18, 0)", "least_direct_gap_eV": 1.44, "gaps_to_the_conduction_edge_at_other_points_eV": {"K": 1.38}, "bowing_at_this_x_eV": 0.01, "end_members_gaps_in_this_structure_eV": {"MoSe2": 1.39, "MoTe2": 1.21}, "mixing_energy_meV_per_atom": 6.4, "interaction_parameter_eV_per_shared_site": 0.093, "formation_energy_eV_per_atom": -0.352, "density_g_per_cm3": 7.47, "volume_Å3_per_atom": 25.17, "volume_above_vegards_law_percent": 0.5, "mean_nearest_neighbour_distances_Å": {"Mo–Se": 2.54, "Mo–Te": 2.72}}, "ground_state": {"method": "r²SCAN+rVV10", "program": "dft", "energy_above_hull_meV_per_atom": 6}, "notes_on_the_results": {"notes": ["The structure is the supercell's average, in MoSe2's symmetry, and the atoms lie up to 0.24 Å from its sites. A learned potential took the relaxation's first steps, and DFT finished it."]}, "run_times": {"this_property": ["r²SCAN+rVV10 single point, 5 runs (6 atoms): from 12 s (432 k-points) to 28 s (98 k-points, spin-polarised) on 4 vCPUs (Intel Xeon), summing to 87 s.", "r²SCAN+rVV10 relaxation, 6 runs (6 atoms): from 26 s (98 k-points, 2 steps) to 2.1 min (98 k-points, 10 steps) on 4 vCPUs, summing to 5.5 min.", "r²SCAN+rVV10 relaxation (90 atoms, 2×2×2 k-mesh, 6 steps): 39 min on 16 vCPUs (Intel Xeon).", "r²SCAN+rVV10 single point with band energies, 7 runs (6 atoms): from 7 s (300 k-points, bands at 8 k-points) to 19 s (243 k-points, bands at 91 k-points) on 4 vCPUs, summing to 73 s.", "r²SCAN+rVV10 single point with band energies (90 atoms, 1 k-point, bands at 5 k-points): 13 min on 16 vCPUs (Intel Xeon).", "The learned potential PET-MAD, first guess at the structure, which DFT may not use (6 atoms): 10 s on 4 vCPUs (Intel Xeon).", "The learned potential PET-MAD, relaxations of the shaken end members, with the choice of their supercell (90 atoms): 37 s on 4 vCPUs (Intel Xeon).", "HSE06 single point with band energies, 4 runs (6 atoms, bands at 4 k-points): from 23 s (128 k-points) to 72 s (15 k-points) on 16 vCPUs, summing to 3.3 min.", "icet and the learned potential PET-MAD, search for a special quasirandom structure, and its relaxation to start DFT from (90 atoms): 34 s on 4 vCPUs (Intel Xeon).", "r²SCAN+rVV10+SOC single point with band energies, 2 runs (6 atoms, 15 k-points, bands at 4 k-points): 24 to 38 s each on 4 vCPUs.", "HSE06 single point with unfolded bands (90 atoms, 1 k-point, bands at 3 k-points): 58 min on 32 vCPUs (AMD EPYC).", "Together these used 47 vCPU-hours.", "Its runs, timed or not, include those on its pure end members."]}}